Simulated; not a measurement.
{"formula": "Ga2S3", "space_group": "Imm2", "property": "point defect", "of": {"defect": "Mg on Ga's site"}, "method": {"name": "r²SCAN supercell at one k-point, searched from several starting structures in PBEsol, corrected for its size, and set against HSE06's band edges", "program": "VASP 6.6.1, with our DFT code for the band edges and the permittivity, and pydefect 0.10.1 for the correction", "known_error": "Twenty-four acceptors' levels were 0.26 eV from measured ones on average, and mostly too deep, and localised holes were up to 0.8 eV too deep; formation energies were 0.5 eV off for Schottky and Frenkel pairs, nearly all in halides, and a like calculation of neutral oxygen vacancies was 0.8 eV off."}, "notes": ["Charges from +1 to −1 were calculated, in a supercell of 50 atoms whose images lie 11.1 Å apart. There, at one mean-value k-point, away from Γ, VASP relaxed nine defect structures with PBEsol, and then, with r²SCAN, the best at each charge that the defect held. A relaxation stops, often at its first step in the second functional, once it is predicted to gain under 4 meV more in the first or 8 meV in the second, and that gain is counted. One that runs out of steps may have up to 50 meV left. The size correction (after Kumagai and Oba) uses a static permittivity of 7.8 to 11.1 by axis.", "This Mg has no valence electron left to give once the defect's charge is −1, so at +1 the further holes are on the host's atoms. Only the nearest neighbours are listed, so longer bonds may be left out. HSE06 often makes so wide a gap too narrow, by a few tenths of an eV or, in the widest, by over 2 eV, so levels may lie further from one edge or both than is given, and one just inside the true gap may be missed. The edges' error also passes into the formation energies of charged states, and of those with a shallow or localised carrier.", "The remaining notes are on the crystal's structure and ground state.", "The gap in r²SCAN is typically 20 to 30% too narrow, by our tests."], "caution": "Some of these results are doubtful; see the notes after them.", "values": {"host_band_gap_eV": 2.58, "stable_charges": [1, 0, -1], "transition_levels": [{"charges": "+1/0", "above_valence_band_eV": null, "below_conduction_band_eV": null}, {"charges": "0/-1", "above_valence_band_eV": 0.83, "below_conduction_band_eV": 1.75, "kind": "hole localised at the defect"}], "formation_energy_with_fermi_level_at_valence_band_top_eV": {"+1": 0.57, "0": 0.75, "-1": 1.58}, "formation_energy_with_fermi_level_in_mid_gap_eV": 0.29, "growth_for_these_energies": {"favours_the_defect": "most", "chemical_potentials_from_elements_at_0_K_eV": {"Mg": -3.53, "Ga": -2.02}, "in_equilibrium_with": ["elemental S", "solid MgGa₂S₄ from the Materials Project"]}, "unpaired_electrons": {"+1": 0, "0": 1, "-1": 0}, "capture_of_a_carrier": {"charge_before": 0, "captures": "electron", "zero_phonon_line_eV": 1.75, "relaxation_energy_eV": 0.54, "mean_phonon_energy_meV": 31, "huang_rhys_factor": 17.4, "classical_barrier_to_nonradiative_capture_eV": 0.68, "emission_peak_if_radiative_eV": 1.21, "emission_width_at_300_K_eV": 0.42}}, "structure": {"cell": {"a": 3.677, "b": 11.139, "c": 5.365}, "sites": [["Ga", "4d", 0, 0.1592, 0], ["S", "2a", 0, 0, 0.2434], ["S", "4d", 0, 0.3337, 0.236]], "relaxed_in": "r²SCAN", "starting_structure": "a calculated one from the Alexandria database"}, "ground_state": {"method": "r²SCAN", "program": "our DFT code", "energy_above_hull_meV_per_atom": 0, "magnetic_order": "none"}, "notes_on_the_results": {"notes": ["Aligned by the mean electrostatic potential, HSE06's valence-band top lies 0.43 eV below r²SCAN's, and its conduction-band bottom 0.20 eV above r²SCAN's, whose gap is 1.95 eV with the supercell's settings. Unless it is said below, a deep level stays put while those edges move, so its depth changes by that edge's shift.", "The level (+1/0) isn't settled, since if the localised hole comes out too deep, it comes out too near the valence band. The crossing (+1/−1) doesn't depend on that, and lies 0.51 eV above the valence-band top. At the level (0/−1) the hole is localised on a single S (one with 1 Ga and 1 Mg neighbours). Its energy is taken from the orbital that it empties, in the distorted cell with that orbital filled, since r²SCAN would spread it out, and moves with the valence-band top from r²SCAN to HSE06.", "At a charge of −1, it has 4 S at 2.34 to 2.45 Å, where Ga had 4 S at 2.20 to 2.32 Å. At a charge of +1, it has 4 S at 2.40 to 2.53 Å, where Ga had 4 S at 2.20 to 2.32 Å, and 2 S atoms have moved 0.7 to 0.9 Å off their sites, and two S have formed a bond of 2.12 Å. At a charge of 0 the defect has the localised hole. 56% of its orbital is on one S, with 30% in all on two more S nearby. The first S's bond to Ga, of 2.14 Å, lengthens by 0.09 Å, and its bond to Mg, of 2.34 Å, lengthens by 0.07 Å. Farther out, two S at 3.71 Å move most, by 0.30 Å.", "At a charge of 0 the defect can capture an electron from the conduction-band bottom, which frees 1.75 eV. The atoms then move, by 3.5 amu^½ Å in mass-weighted distance, and give 0.54 eV to phonons, so the emission peaks at 1.21 eV. Of that relaxation, 0.14 eV is the correction for the cell's size, mostly for the ions' polarisation beyond it. The motion and its forces are only those within the cell. By the forces that set off that motion, the phonons' mean energy is 31 meV, and so the Huang–Rhys factor is 17. That makes the band 0.30 eV wide at half its height in the cold, and 0.42 eV at 300 K. The two states' parabolas cross 0.68 eV up, which is the classical barrier to capture without light. Any error in HSE06's gap passes into these energies. Stiff modes rule the phonons' mean energy, so the Huang–Rhys factor is a lower bound. In our tests in GaN, this method's emission peaks were 0.15 to 0.9 eV too low.", "At a charge of +1 at least one starting structure didn't settle, or rearranged the whole cell, and is left out.", "These numbers aren't settled, and are only for information. Counted from the valence-band top, the runs put the level (+1/0) at 0.18 eV.", "With the Fermi level less than 1.00 eV below the conduction-band bottom its energy is below zero, so it would form until it had pushed the Fermi level back.", "Another form of this crystal is 3 meV per atom lower, so this one may be unstable to a distortion that this supercell can't hold."]}, "run_times": {"this_property": ["Our DFT code, r²SCAN single point (5 atoms, 72 k-points): 5 s on 4 vCPUs (AMD EPYC).", "Our DFT code, HSE06 single point with band energies (5 atoms, 72 k-points, bands at 2 k-points): 21 s on 16 vCPUs (AMD EPYC).", "Our DFT code, r²SCAN single point with band energies (5 atoms, 243 k-points, bands at 4 k-points): 7 s on 4 vCPUs (AMD EPYC).", "Our DFT code, r²SCAN DFPT Γ-point phonons, permittivity and Born charges with their ground state (5 atoms, 128 k-points, further k-points of its own for the field's response): 19 s on 16 vCPUs (AMD EPYC).", "pydefect, finite-size charge corrections, 16 runs: 2 to 3 s each on 4 vCPUs (AMD EPYC), summing to 39 s.", "Its runs, timed or not, include those on the perfect crystal, and any on an element, but not those behind its hull of competing phases."]}}